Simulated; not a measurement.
{"formula": "ScCoAl3", "space_group": "Pnma", "property": "electric field gradients and quadrupole couplings", "method": {"name": "r²SCAN", "program": "dft", "known_error": "In our tests on 74 crystals, 83 quadrupole couplings of various elements lay typically 10% from the measured ones, and within 25% four times in five, though small ones can be far off."}, "notes": ["The gradients are for atoms at rest. Vzz is the tensor's principal value of largest size. A coupling is the size of eQVzz/h, for the isotope's tabulated quadrupole moment Q (Stone, IAEA, INDC(NDS)-0833, 2021). A site's number counts its element's sites in the structure's order.", "The remaining notes are on the crystal's structure and ground state.", "r²SCAN puts the magnetic metals Cr, Fe and Co too low in energy beside many of their compounds, so one that has been made can seem unstable, most of all where that element is among its competing phases."], "caution": "Some of these results are doubtful; see the notes after them.", "structure": {"cell": {"a": 8.021, "b": 3.91, "c": 10.283}, "sites": [["Sc", "4c", 0.1992, 0.25, 0.0099], ["Co", "4c", 0.1245, 0.25, 0.3581], ["Al", "4c", 0.0483, 0.25, 0.5829], ["Al", "4c", 0.3432, 0.25, 0.7218], ["Al", "4c", 0.4008, 0.25, 0.2868]], "relaxed_in": "r²SCAN", "starting_structure": "a calculated one from the Alexandria database"}, "values": {"sites": {"Sc": {"Vzz_1e21_V_per_m2": 2.99, "asymmetry": 0.32, "isotope": "45Sc", "quadrupole_coupling_size_MHz": 15.9, "highest_NQR_line_MHz": 3.37}, "Co": {"Vzz_1e21_V_per_m2": -2.99, "asymmetry": 0.98, "isotope": "59Co", "quadrupole_coupling_size_MHz": 30.4, "highest_NQR_line_MHz": 5.84}, "Al1": {"Vzz_1e21_V_per_m2": 1.67, "asymmetry": 0.87, "Vzz_axis": "at 57° to its shortest bond (to Co)", "isotope": "27Al", "quadrupole_coupling_size_MHz": 5.94, "highest_NQR_line_MHz": 1.6}, "Al2": {"Vzz_1e21_V_per_m2": 2.83, "asymmetry": 0.09, "Vzz_axis": "at 85° to its shortest bond (to Co)", "isotope": "27Al", "quadrupole_coupling_size_MHz": 10.0, "highest_NQR_line_MHz": 3.01}, "Al3": {"Vzz_1e21_V_per_m2": -5.08, "asymmetry": 0.11, "Vzz_axis": "towards a neighbouring Co", "isotope": "27Al", "quadrupole_coupling_size_MHz": 18.0, "highest_NQR_line_MHz": 5.39}}}, "ground_state": {"method": "r²SCAN", "program": "dft", "energy_above_hull_meV_per_atom": 73, "magnetic_order": "none"}, "notes_on_the_results": {"notes": ["By Löwdin's projections, Al1's p orbital along the axis of Vzz holds 0.75 electrons, and the two across it 0.83 each on average; Al2's p orbital along the axis of Vzz holds 0.72 electrons, and the two across it 0.84 each on average; Al3's p orbital along the axis of Vzz holds 0.90 electrons, and the two across it 0.71 each on average. These counts move charge from anions to cations, so they compare only between sites with like neighbours, and to about 0.03 electron. In our tests an imbalance of under 0.2 electron followed the gradient poorly.", "At Sc and Co, a coarser mesh of k-points may change the gradient by up to a quarter, or by 0.04 × 10²¹ V/m² where it is small.", "Where the asymmetry is near 1, Vzz's sign and axis say little."]}, "run_times": {"this_property": ["r²SCAN single point with electric field gradients, 2 runs (20 atoms): 11 s (280 k-points) and 18 s (600 k-points) on 16 vCPUs (AMD EPYC).", "r²SCAN single point (20 atoms, 280 k-points): 17 s on 16 vCPUs (AMD EPYC).", "Together these used 12 vCPU-minutes."]}}